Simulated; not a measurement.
{"series": "dissociative adsorption, as the site changes (reaction: Si₂H₆(g) → SiH₃* + SiH₃*; crystal: Si; face: (001)-2×1; cover of the other sites: H; site's atoms: Ge and Ge)", "what_changes": "the site", "about": "These values are gathered from the members' own records, and the series may have further members that aren't given here. A pair of members is compared in the methods that have both. The methods disagree on it if two put it in opposite orders, each by more than any stated margin, and it's otherwise too close to tell if one is within that margin. Signs are counted likewise. A percentage is null where the mean size is within the margin. Agreement between methods doesn't show that they're right.", "quantities": [{"quantity": "the barrier from the lowest earlier minimum on the surface to the saddle, in eV", "methods_and_checks": ["Plane-wave PAW DFT on slabs in the DFT code, with no zero-point terms. A learned potential proposed the structures, r²SCAN+rVV10 converged them, and any other method is a single point on those. This sort of step missed our check against measurements. Against 3 measured activation energies of hydrides' and HCl's sticking on Si(001) and Ge(001), with zero-point terms added and the lowest of our mechanisms for each, r²SCAN+rVV10 was off by 0.33 eV on average (98% of their mean size), and too low in each. On the same structures the error was 0.26 eV (77%) in HSE06-D3(BJ), 0.21 eV (62%) in rev-vdW-DF2, 0.19 eV (57%) in RPBE. An apparent activation energy of sticking is only a rough measure of the saddle's energy from the gas. RPBE has no dispersion term, so can put a state that dispersion binds, as it does a large adsorbed molecule, far too high. The methods' agreement is therefore also counted without it."], "members": [{"member": "at neighbouring atoms of two dimers in one row (bare Ge and bare Ge)", "r²SCAN+rVV10": 0.31, "HSE06-D3(BJ)": 0.38, "rev-vdW-DF2": 0.24, "RPBE": 0.27}, {"member": "at the two atoms of one dimer (bare Ge and bare Ge)", "r²SCAN+rVV10": 0.82, "HSE06-D3(BJ)": 0.84, "rev-vdW-DF2": 0.88, "RPBE": 0.94, "ωB97M-V": 1.0}], "agreement": {"margin": 0.03, "all methods but RPBE": {"on_each_member's_sign": {"agree": 2, "disagree": 0}, "on_each_pair's_order": {"agree": 1, "disagree": 0}}, "all methods": {"on_each_member's_sign": {"agree": 2, "disagree": 0}, "on_each_pair's_order": {"agree": 1, "disagree": 0}}, "HSE06-D3(BJ) against r²SCAN+rVV10": {"on_each_member's_sign": {"agree": 2, "disagree": 0}, "on_each_pair's_order": {"agree": 1, "disagree": 0}, "mean_difference": 0.045, "mean_absolute_difference_as_percent_of_the_mean_size": 8.0, "mean_absolute_difference_in_changes_between_members_as_percent_of_their_mean_size": 9.8}, "rev-vdW-DF2 against r²SCAN+rVV10": {"on_each_member's_sign": {"agree": 2, "disagree": 0}, "on_each_pair's_order": {"agree": 1, "disagree": 0}, "mean_difference": -0.005, "mean_absolute_difference_as_percent_of_the_mean_size": 11.5, "mean_absolute_difference_in_changes_between_members_as_percent_of_their_mean_size": 25.5}, "RPBE against r²SCAN+rVV10": {"on_each_member's_sign": {"agree": 2, "disagree": 0}, "on_each_pair's_order": {"agree": 1, "disagree": 0}, "mean_difference": 0.04, "mean_absolute_difference_as_percent_of_the_mean_size": 14.2, "mean_absolute_difference_in_changes_between_members_as_percent_of_their_mean_size": 31.4}}}, {"quantity": "the largest rise on the whole way from the reactants to the products, any desorption included, in eV", "methods_and_checks": ["Plane-wave PAW DFT on slabs in the DFT code, with no zero-point terms. A learned potential proposed the structures, r²SCAN+rVV10 converged them, and any other method is a single point on those. This sort of step missed our check against measurements. Against 3 measured activation energies of hydrides' and HCl's sticking on Si(001) and Ge(001), with zero-point terms added and the lowest of our mechanisms for each, r²SCAN+rVV10 was off by 0.33 eV on average (98% of their mean size), and too low in each. On the same structures the error was 0.26 eV (77%) in HSE06-D3(BJ), 0.21 eV (62%) in rev-vdW-DF2, 0.19 eV (57%) in RPBE. An apparent activation energy of sticking is only a rough measure of the saddle's energy from the gas. RPBE has no dispersion term, so can put a state that dispersion binds, as it does a large adsorbed molecule, far too high. The methods' agreement is therefore also counted without it."], "members": [{"member": "at neighbouring atoms of two dimers in one row (bare Ge and bare Ge)", "r²SCAN+rVV10": 0.31, "HSE06-D3(BJ)": 0.38, "rev-vdW-DF2": 0.24, "RPBE": 0.59}, {"member": "at the two atoms of one dimer (bare Ge and bare Ge)", "r²SCAN+rVV10": 0.82, "HSE06-D3(BJ)": 0.84, "rev-vdW-DF2": 0.88, "RPBE": 1.11, "ωB97M-V": 1.0}], "agreement": {"margin": 0.03, "all methods but RPBE": {"on_each_member's_sign": {"agree": 2, "disagree": 0}, "on_each_pair's_order": {"agree": 1, "disagree": 0}}, "all methods": {"on_each_member's_sign": {"agree": 2, "disagree": 0}, "on_each_pair's_order": {"agree": 1, "disagree": 0}}, "HSE06-D3(BJ) against r²SCAN+rVV10": {"on_each_member's_sign": {"agree": 2, "disagree": 0}, "on_each_pair's_order": {"agree": 1, "disagree": 0}, "mean_difference": 0.045, "mean_absolute_difference_as_percent_of_the_mean_size": 8.0, "mean_absolute_difference_in_changes_between_members_as_percent_of_their_mean_size": 9.8}, "rev-vdW-DF2 against r²SCAN+rVV10": {"on_each_member's_sign": {"agree": 2, "disagree": 0}, "on_each_pair's_order": {"agree": 1, "disagree": 0}, "mean_difference": -0.005, "mean_absolute_difference_as_percent_of_the_mean_size": 11.5, "mean_absolute_difference_in_changes_between_members_as_percent_of_their_mean_size": 25.5}, "RPBE against r²SCAN+rVV10": {"on_each_member's_sign": {"agree": 2, "disagree": 0}, "on_each_pair's_order": {"agree": 1, "disagree": 0}, "mean_difference": 0.285, "mean_absolute_difference_as_percent_of_the_mean_size": 50.4, "mean_absolute_difference_in_changes_between_members_as_percent_of_their_mean_size": 2.0}}}, {"quantity": "the saddle's energy from the gas, in eV", "methods_and_checks": ["Plane-wave PAW DFT on slabs in the DFT code, with no zero-point terms. A learned potential proposed the structures, r²SCAN+rVV10 converged them, and any other method is a single point on those. This sort of step missed our check against measurements. Against 3 measured activation energies of hydrides' and HCl's sticking on Si(001) and Ge(001), with zero-point terms added and the lowest of our mechanisms for each, r²SCAN+rVV10 was off by 0.33 eV on average (98% of their mean size), and too low in each. On the same structures the error was 0.26 eV (77%) in HSE06-D3(BJ), 0.21 eV (62%) in rev-vdW-DF2, 0.19 eV (57%) in RPBE. An apparent activation energy of sticking is only a rough measure of the saddle's energy from the gas. RPBE has no dispersion term, so can put a state that dispersion binds, as it does a large adsorbed molecule, far too high. The methods' agreement is therefore also counted without it."], "members": [{"member": "at neighbouring atoms of two dimers in one row (bare Ge and bare Ge)", "r²SCAN+rVV10": -0.12, "HSE06-D3(BJ)": -0.26, "rev-vdW-DF2": -0.22, "RPBE": 0.59}, {"member": "at the two atoms of one dimer (bare Ge and bare Ge)", "r²SCAN+rVV10": 0.39, "HSE06-D3(BJ)": 0.25, "rev-vdW-DF2": 0.5, "RPBE": 1.11, "ωB97M-V": 0.46}], "agreement": {"margin": 0.03, "all methods but RPBE": {"on_each_member's_sign": {"agree": 2, "disagree": 0}, "on_each_pair's_order": {"agree": 1, "disagree": 0}}, "all methods": {"on_each_member's_sign": {"agree": 1, "disagree": 1}, "on_each_pair's_order": {"agree": 1, "disagree": 0}}, "HSE06-D3(BJ) against r²SCAN+rVV10": {"on_each_member's_sign": {"agree": 2, "disagree": 0}, "on_each_pair's_order": {"agree": 1, "disagree": 0}, "mean_difference": -0.14, "mean_absolute_difference_as_percent_of_the_mean_size": 54.9, "mean_absolute_difference_in_changes_between_members_as_percent_of_their_mean_size": 0.0}, "rev-vdW-DF2 against r²SCAN+rVV10": {"on_each_member's_sign": {"agree": 2, "disagree": 0}, "on_each_pair's_order": {"agree": 1, "disagree": 0}, "mean_difference": 0.005, "mean_absolute_difference_as_percent_of_the_mean_size": 41.2, "mean_absolute_difference_in_changes_between_members_as_percent_of_their_mean_size": 41.2}, "RPBE against r²SCAN+rVV10": {"on_each_member's_sign": {"agree": 1, "disagree": 1}, "on_each_pair's_order": {"agree": 1, "disagree": 0}, "mean_difference": 0.715, "mean_absolute_difference_as_percent_of_the_mean_size": 280.4, "mean_absolute_difference_in_changes_between_members_as_percent_of_their_mean_size": 2.0}}}, {"quantity": "the adsorption energy, in eV", "methods_and_checks": ["Plane-wave PAW DFT on slabs in the DFT code, with no zero-point terms. A learned potential proposed the structures, r²SCAN+rVV10 converged them, and any other method is a single point on those. This sort of step missed our check against measurements. Against 3 measured activation energies of hydrides' and HCl's sticking on Si(001) and Ge(001), with zero-point terms added and the lowest of our mechanisms for each, r²SCAN+rVV10 was off by 0.33 eV on average (98% of their mean size), and too low in each. On the same structures the error was 0.26 eV (77%) in HSE06-D3(BJ), 0.21 eV (62%) in rev-vdW-DF2, 0.19 eV (57%) in RPBE. An apparent activation energy of sticking is only a rough measure of the saddle's energy from the gas. RPBE has no dispersion term, so can put a state that dispersion binds, as it does a large adsorbed molecule, far too high. The methods' agreement is therefore also counted without it."], "members": [{"member": "at neighbouring atoms of two dimers in one row (bare Ge and bare Ge)", "r²SCAN+rVV10": -0.43, "HSE06-D3(BJ)": -0.64, "rev-vdW-DF2": -0.46, "RPBE": 0.33}, {"member": "at the two atoms of one dimer (bare Ge and bare Ge)", "r²SCAN+rVV10": -0.43, "HSE06-D3(BJ)": -0.58, "rev-vdW-DF2": -0.39, "RPBE": 0.17, "ωB97M-V": -0.54}], "agreement": {"margin": 0.03, "all methods but RPBE": {"on_each_member's_sign": {"agree": 2, "disagree": 0}, "on_each_pair's_order": {"agree": 0, "disagree": 0, "too_close_to_tell": 1}}, "all methods": {"on_each_member's_sign": {"agree": 0, "disagree": 2}, "on_each_pair's_order": {"agree": 0, "disagree": 1}}, "HSE06-D3(BJ) against r²SCAN+rVV10": {"on_each_member's_sign": {"agree": 2, "disagree": 0}, "on_each_pair's_order": {"agree": 0, "disagree": 0, "too_close_to_tell": 1}, "mean_difference": -0.18, "mean_absolute_difference_as_percent_of_the_mean_size": 41.9, "mean_absolute_difference_in_changes_between_members_as_percent_of_their_mean_size": null}, "rev-vdW-DF2 against r²SCAN+rVV10": {"on_each_member's_sign": {"agree": 2, "disagree": 0}, "on_each_pair's_order": {"agree": 0, "disagree": 0, "too_close_to_tell": 1}, "mean_difference": 0.005, "mean_absolute_difference_as_percent_of_the_mean_size": 8.1, "mean_absolute_difference_in_changes_between_members_as_percent_of_their_mean_size": null}, "RPBE against r²SCAN+rVV10": {"on_each_member's_sign": {"agree": 0, "disagree": 2}, "on_each_pair's_order": {"agree": 0, "disagree": 0, "too_close_to_tell": 1}, "mean_difference": 0.68, "mean_absolute_difference_as_percent_of_the_mean_size": 158.1, "mean_absolute_difference_in_changes_between_members_as_percent_of_their_mean_size": null}}}, {"quantity": "the reaction energy, in eV", "methods_and_checks": ["Plane-wave PAW DFT on slabs in the DFT code, with no zero-point terms. A learned potential proposed the structures, r²SCAN+rVV10 converged them, and any other method is a single point on those. This sort of step missed our check against measurements. Against 3 measured activation energies of hydrides' and HCl's sticking on Si(001) and Ge(001), with zero-point terms added and the lowest of our mechanisms for each, r²SCAN+rVV10 was off by 0.33 eV on average (98% of their mean size), and too low in each. On the same structures the error was 0.26 eV (77%) in HSE06-D3(BJ), 0.21 eV (62%) in rev-vdW-DF2, 0.19 eV (57%) in RPBE. An apparent activation energy of sticking is only a rough measure of the saddle's energy from the gas. RPBE has no dispersion term, so can put a state that dispersion binds, as it does a large adsorbed molecule, far too high. The methods' agreement is therefore also counted without it."], "members": [{"member": "at neighbouring atoms of two dimers in one row (bare Ge and bare Ge)", "r²SCAN+rVV10": -2.41, "HSE06-D3(BJ)": -2.65, "rev-vdW-DF2": -2.3, "RPBE": -1.64}, {"member": "at the two atoms of one dimer (bare Ge and bare Ge)", "r²SCAN+rVV10": -2.25, "HSE06-D3(BJ)": -2.44, "rev-vdW-DF2": -1.96, "RPBE": -1.33, "ωB97M-V": -2.42}], "agreement": {"margin": 0.03, "all methods but RPBE": {"on_each_member's_sign": {"agree": 2, "disagree": 0}, "on_each_pair's_order": {"agree": 1, "disagree": 0}}, "all methods": {"on_each_member's_sign": {"agree": 2, "disagree": 0}, "on_each_pair's_order": {"agree": 1, "disagree": 0}}, "HSE06-D3(BJ) against r²SCAN+rVV10": {"on_each_member's_sign": {"agree": 2, "disagree": 0}, "on_each_pair's_order": {"agree": 1, "disagree": 0}, "mean_difference": -0.215, "mean_absolute_difference_as_percent_of_the_mean_size": 9.2, "mean_absolute_difference_in_changes_between_members_as_percent_of_their_mean_size": 31.2}, "rev-vdW-DF2 against r²SCAN+rVV10": {"on_each_member's_sign": {"agree": 2, "disagree": 0}, "on_each_pair's_order": {"agree": 1, "disagree": 0}, "mean_difference": 0.2, "mean_absolute_difference_as_percent_of_the_mean_size": 8.6, "mean_absolute_difference_in_changes_between_members_as_percent_of_their_mean_size": 112.5}, "RPBE against r²SCAN+rVV10": {"on_each_member's_sign": {"agree": 2, "disagree": 0}, "on_each_pair's_order": {"agree": 1, "disagree": 0}, "mean_difference": 0.845, "mean_absolute_difference_as_percent_of_the_mean_size": 36.3, "mean_absolute_difference_in_changes_between_members_as_percent_of_their_mean_size": 93.7}}}]}